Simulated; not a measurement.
{"formula": "Nb5Al3", "space_group": "I4/mcm", "property": "optical response and colour of a metal", "method": {"name": "r²SCAN", "program": "dft", "known_error": "In our tests on 21 metals, its reflectance near 633 nm missed the measured one by 4 percentage points in the median, but by 19 to 28 in copper, TiN and AuAl₂, and in an earlier test by 38 in VN."}, "notes": ["The spectrum is that of independent particles, without local fields or spin–orbit coupling. The free electrons' damping isn't calculated, but taken as 0.1 eV. The transitions between bands are smeared by 0.1 eV, and their lifetimes, which would smooth peaks and dips, are left out.", "A reflectance is a flat surface's at normal incidence, and the colour is that of its mirror reflection in daylight. They and ε are means over polarisations. The film is free-standing and has that mean ε, and the sunlight is AM1.5G. The sphere is far smaller than the wavelength, and a value for a range is a mean over photon energy.", "The lowest plasmon is taken as the first energy at which ε₁ rises through zero with an ε₂ under 2, or under 5 if that zero is sharp. The strongest peak of energy loss can lie far higher. Over 8 eV ε₁ often grazes zero, so the plasmon can be many eV wide, and another zero could have counted. Its energy hasn't been tested against measurement."], "structure": {"cell": {"a": 10.429, "c": 5.061}, "sites": [["Nb", "4b", 0, 0.5, 0.25], ["Nb", "16k", 0.0751, 0.2212, 0], ["Al", "4a", 0, 0, 0.25], ["Al", "8h", 0.1661, 0.6661, 0]], "relaxed_in": "r²SCAN", "starting_structure": "a calculated one, made by putting other elements into a structure from the Materials Project or the Crystallography Open Database and relaxing it with the learned potential PET-OMat"}, "values": {"unscreened_plasma_energy_of_free_electrons_eV": 2.77, "least_unscreened_plasma_energy_over_polarisations_eV": 2.19, "polarisation_of_plasmon_and_onset": "along c", "lowest_plasmon_eV": 19.03, "interband_onset_eV": null, "reflectance_percent": {"450 nm": 57, "550 nm": 56, "633 nm": 55, "650 nm": 56}, "permittivity_at_633_nm": {"ε1": 2.7, "ε2": 24}, "interband_ε2": {"0.5 eV": 82, "0.75 eV": 48, "1 eV": 39, "1.25 eV": 34, "1.5 eV": 30, "2 eV": 24, "3 eV": 17, "5 eV": 7.7}, "colour_CIELAB": {"L*": 79, "a*": -1, "b*": -1, "C*": 2}, "sunlight_absorbed_by_an_opaque_piece_percent": 41, "daylight_through_a_10_nm_film_percent": 18, "width_of_hyperbolic_range_eV": 0.0, "absorption_of_a_small_sphere_in_water_um2_per_um3": {"400 to 700 nm": 12, "700 to 1350 nm": 4.4}, "mean_interband_ε2_from_800_to_2500_nm": 43}, "ground_state": {"method": "r²SCAN", "program": "dft", "energy_above_hull_meV_per_atom": 48, "magnetic_order": "none"}, "notes_on_the_results": {"notes": ["The free electrons' plasma energy is 2.77 eV (2.2 across c and 3.7 along c). The plasmon is given for light polarised along c, where the crystal conducts best. That polarisation's ε₁ first rises through zero at 1.94 eV, but with an ε₂ of 20 that is too damped to count as a plasmon. The lowest zero that is sharp, or has little loss, is the plasmon at 19.03 eV.", "For light polarised along c, the ε₂ of the transitions between bands is already over 1 at 0.3 eV, the lowest energy that is looked at, so no onset is given. A clear window, in which it stays under 1 just above the plasmon, is looked for only where the plasmon lies under 5 eV.", "At 633 nm, depending on the polarisation, it reflects 56% across c and 53% along c, a contrast of 3 points.", "The absorption of a small sphere of it in water has no strong, clear peak between 0.5 and 5 eV, but rises to 69 μm² per μm³ by 5 eV. The sphere's plasmon needs ε₁ near −3.5 and a small ε₂.", "From 0.3 eV, the lowest energy that is looked at, to 1.93 eV, ε₁ is negative for one polarisation and positive for another, and that is the widest of several such stretches. But to count as hyperbolic it has to be larger in size than ε₂ in both, and no such range is 0.05 eV wide. Within that stretch it comes nearest at 1.32 eV, where ε is 6.8 + 33i across c and −6.3 + 33i along c."]}, "run_times": {"this_property": ["r²SCAN single point with independent-particle optics (16 atoms, 320 k-points, 80-point k-mesh for the optics, 208 bands, k·p interpolation between the k-points): 50 s on 4 vCPUs (AMD EPYC)."]}}